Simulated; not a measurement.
{"formula": "Ni5Rh2Zn", "space_group": "Fmmm", "property": "electric field gradients and quadrupole couplings", "method": {"name": "r²SCAN", "program": "our DFT code", "known_error": "In our tests on 74 crystals, none a known magnet or with a U, 83 quadrupole couplings lay typically 10% from the measured ones, but small ones can be far off, and in four salts with nearly degenerate d orbitals Fe's Mössbauer splittings were mostly 1.6 to 3 times too large."}, "notes": ["The gradients are for atoms at rest. Vzz is the tensor's principal value of largest size. A coupling is the size of eQVzz/h, for the isotope's tabulated quadrupole moment Q (Stone, IAEA, INDC(NDS)-0833, 2021). A site's number counts its element's sites in the structure's order.", "The gradients are those of the magnetic state, whose order, uneven filling of the orbitals or slight distortion can give a site a gradient or an asymmetry that the structure's symmetry forbids. Where it makes a site's atoms differ, the largest is given. An NQR line leaves out the hyperfine field of that order, which would split it.", "The remaining notes are on the crystal's structure and ground state.", "r²SCAN can give a metal moments that are too large, or that the real one lacks, and can choose the wrong order."], "caution": "Some of these results are doubtful; see the notes after them.", "structure": {"cell": {"a": 5.157, "b": 7.193, "c": 10.162}, "sites": [["Ni", "4a", 0, 0, 0], ["Ni", "16j", 0.25, 0.25, 0.1232], ["Rh", "8i", 0, 0, 0.2447], ["Zn", "4b", 0, 0, 0.5]], "relaxed_in": "r²SCAN", "starting_structure": "a calculated one from the Alexandria database"}, "values": {"sites": {"Ni1": {"Vzz_1e21_V_per_m2": 1.95, "asymmetry": 0.21, "isotope": "61Ni", "quadrupole_coupling_size_MHz": 7.63, "highest_NQR_line_MHz": 3.85}, "Ni2": {"Vzz_1e21_V_per_m2": -1.68, "asymmetry": 0.85, "isotope": "61Ni", "quadrupole_coupling_size_MHz": 6.6, "highest_NQR_line_MHz": 3.68}, "Rh": {"Vzz_1e21_V_per_m2": 1.23, "asymmetry": 0.59}, "Zn": {"Vzz_1e21_V_per_m2": 1.29, "asymmetry": 0.92, "Vzz_axis": "along a (towards a neighbouring Ni)", "isotope": "67Zn", "quadrupole_coupling_size_MHz": 3.79, "highest_NQR_line_MHz": 1.02}}}, "ground_state": {"method": "r²SCAN", "program": "our DFT code", "energy_above_hull_meV_per_atom": 60, "magnetic_order": "ferromagnetic"}, "notes_on_the_results": {"notes": ["The gradient at Ni1 and Ni2 is less sure than the known error says. In our repeats of gradients over 0.3 × 10²¹ V/m² that passed our other checks, our DFT code's and VASP's sizes differed by over a quarter at 17 of 48 sites of Ni and 12 of 44 of Ir, against 4% of all others.", "At Ni1, Ni2 and Rh, a coarser mesh of k-points may change the gradient by up to a quarter, or by 0.04 × 10²¹ V/m² where it is small.", "Where the asymmetry is near 1, Vzz's sign and axis say little.", "The remaining notes are on the crystal's structure and ground state.", "The ground state leaves out spin–orbit coupling, which is strong on Rh, and can change or remove the moments, and with them the order and any gap."]}, "run_times": {"this_property": ["Our DFT code, r²SCAN single point with electric field gradients, 2 runs (8 atoms, spin-polarised): 63 s (2,000 k-points) and 2.1 min (4,096 k-points) on 16 vCPUs (AMD EPYC)."]}}